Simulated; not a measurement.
{"formula": "MnIr5", "space_group": "Cmmm", "property": "relaxed structure and formation energy", "method": {"name": "r²SCAN", "program": "dft", "known_error": "On magnetic metals in our tests, it missed measured formation enthalpies by 0.08 eV per atom and volumes by 2% on average. Its competing phases and elements may have used any of our builds. Put on one zero, their energies agreed within 0.13 meV per atom in nine of ten, but about one magnetic run in fifty ended in another state."}, "notes": ["A learned potential took the relaxation's first steps, and DFT finished it. No distortion of lower symmetry was looked for, except any that an order of spins or orbitals brings, so the crystal may be unstable against one.", "The values with spin–orbit coupling rest on a further run, with no atom moved and the spins started along c. All the others leave it out.", "The hull is built from a list of measured and predicted phases of these elements, in the same method. Most of those were relaxed by a learned potential and then loosely by DFT, which in a few left the potential's cell as it was.", "In our tests the cohesive energies of 22 transition metals missed by 0.4 eV per atom on average, and a compound carries its elements' errors in proportion.", "The states at the Fermi level are averaged over about 0.1 eV.", "A label such as Ir1 counts that element's sites, in the structure's order.", "The formation energy is relative to antiferromagnetic δ-Mn (lower in r²SCAN than its usual form) and fcc Ir.", "r²SCAN can give a metal moments that are too large, or that the real one lacks, and can choose the wrong order."], "values": {"formation_energy_eV_per_atom": -0.158, "energy_above_hull_meV_per_atom": 22, "cohesive_energy_eV_per_atom": 6.63, "band_gap_eV": 0.0, "states_at_fermi_level_per_eV_per_atom": 0.74, "unenhanced_sommerfeld_coefficient_mJ_per_K2_per_mol_of_atoms": 1.73, "density_g_per_cm3": 20.05, "volume_Å3_per_atom": 14.03, "magnetic_order": "ferromagnetic", "kind_of_order_is_decided_in_this_method": true, "net_moment_μB_per_formula_unit": 2.1, "formation_energy_with_spin_orbit_eV_per_atom": -0.163, "band_gap_with_spin_orbit_eV": 0.0, "states_at_fermi_level_with_spin_orbit_per_eV_per_atom": 0.76, "dimensions_of_bonding": 3, "is_polar": false, "nearest_neighbours_Å": {"Ir–Ir": 2.71, "Mn–Ir": 2.71}, "neighbours": {"Mn": "12 Ir at 2.71 Å [cuboctahedron]", "Ir1": "4 Mn at 2.71 Å and 8 Ir at 2.71 Å [cuboctahedron]", "Ir2": "10 Ir at 2.71 Å and 2 Mn at 2.71 Å [cuboctahedron]", "Ir3": "10 Ir at 2.71 Å and 2 Mn at 2.71 Å [cuboctahedron]"}, "shortest_distances_of_other_pairs_Å": {"Mn–Mn": 3.83}, "lowest_mixture_of_other_formulas": [{"formula": "MnIr7", "space_group": "Fm-3m", "share_of_atoms": 0.889, "formation_energy_eV_per_atom": -0.144, "structure_is_from": "Alexandria"}, {"formula": "MnIr", "space_group": "P4/mmm", "share_of_atoms": 0.111, "formation_energy_eV_per_atom": -0.471, "structure_is_by_analogy": true}], "energy_above_that_mixture_meV_per_atom": 22}, "structure": {"cell": {"a": 3.827, "b": 11.499, "c": 3.825}, "sites": [["Mn", "2a", 0, 0, 0], ["Ir", "2c", 0.5, 0, 0.5], ["Ir", "4i", 0, 0.3333, 0], ["Ir", "4j", 0, 0.1667, 0.5]], "relaxed_in": "r²SCAN", "before_relaxation": {"source": "a calculated one from the Alexandria database", "space_group": "Cmmm", "cell": {"a": 3.827, "b": 11.455, "c": 3.822}, "sites": [["Mn", "2a", 0, 0, 0], ["Ir", "2c", 0.5, 0, 0.5], ["Ir", "4i", 0, 0.3378, 0], ["Ir", "4j", 0, 0.1632, 0.5]]}}, "notes_on_the_results": {"notes": ["Another structure of this formula, one from Alexandria in space group P2/m, lies 5 meV per atom below the crystal, which counts as a tie, and has nearly the same volume."]}, "run_times": {"relaxation_and_ground_state": ["The learned potential PET-OMat, first guess at the structure, which DFT may not use (6 atoms): 12 s on 4 vCPUs (AMD EPYC).", "r²SCAN single point, 2 runs (6 atoms, spin-polarised): 16 s (120 k-points) and 40 s (378 k-points, light settings) on 4 vCPUs (AMD EPYC).", "r²SCAN relaxation, 6 runs (spin-polarised): from 11 s (6 atoms, 480 k-points, 6 steps) to 77 s (24 atoms, 324 k-points, 4 steps) on 16 vCPUs (AMD EPYC), summing to 3.2 min.", "r²SCAN single point, 8 runs (spin-polarised): from 14 s (6 atoms, 400 k-points, light settings) to 32 s (6 atoms, 972 k-points) on 4 vCPUs (AMD EPYC), summing to 2.8 min.", "r²SCAN single point, 5 runs (spin-polarised): from 11 s (12 atoms, 200 k-points, light settings) to 63 s (24 atoms, 324 k-points) on 16 vCPUs (AMD EPYC), summing to 2.2 min.", "r²SCAN single point with band energies (6 atoms, 972 k-points, bands at 375 k-points, spin-polarised): 18 s on 16 vCPUs (AMD EPYC).", "r²SCAN single point with density of states (6 atoms, 256 k-points, 2,048-point k-mesh for the density of states, spin-polarised): 13 s on 16 vCPUs (AMD EPYC).", "r²SCAN+SOC single point with density of states (6 atoms, 256 k-points, 2,048-point k-mesh for the density of states): 31 s on 16 vCPUs (AMD EPYC).", "Together these used 2.0 vCPU-hours."]}}